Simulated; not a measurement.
{"formula": "AlAs", "space_group": "F-43m", "property": "a dopant's or impurity's charge states, levels and formation energy", "of": {"defect": "interstitial Cl"}, "series": ["Guests between the atoms in AlAs (F-43m)", "Cl between the atoms in different crystals"], "results": {"r²SCAN": {"method": {"name": "r²SCAN supercell at one k-point, searched from several starting structures in PBEsol, corrected for its size, and set against HSE06's band edges, with the energies of the states that are stable or nearly so from a larger supercell of 128 atoms", "program": "VASP 6.6.1 for the supercells and the alignment of the band edges, and our DFT code for the host's permittivities, gap in HSE06 and competing phases, with our own scripts for the search, the relaxations and the size correction", "known_error": "As it's run here, against 10 measured levels of interstitials (all in Si or Ge), this method was 0.08 eV off on average, or 7% of the gap (18% at worst), where guessing mid-gap is 27% off. Any that it didn't find in the gap (2) count as at its edge. That passed our mark. The tests of the method as it's run here weren't blind: the calculation, and our rules for which values count, were refined after results on those cases had been seen, though nothing was fitted to them. Formation energies were checked only for 8 interstitial 3d metals in Si, and were 0.43 eV (16%) from measured ones on average, and mostly too low.", "formation_energies": "They are VASP's, all lowered by 0.01 eV, which is our DFT code's difference from it on single points at a charge of +1, each with its own elements. That is because VASP's PAW files here are lighter."}, "values": {"host_band_gap_in_HSE06_eV": 2.09, "stable_charges": [1, -1], "transition_levels": [{"charges": "+1/-1", "above_valence_band_eV": 1.11, "below_conduction_band_eV": 0.98}], "formation_energy_with_fermi_level_at_valence_band_top_eV": {"+1": 2.33, "0": 4.26, "-1": 4.56}, "formation_energy_with_fermi_level_in_mid_gap_eV": 3.38, "growth_for_these_energies": {"favours_the_defect": "most", "chemical_potentials_from_elements_at_0_K_eV": {"Cl": -1.96}, "in_equilibrium_with": ["elemental As", "solid AlCl₃ from the Materials Project"]}}, "bader_charges": {"method": "Bader's partition of r²SCAN's density in our DFT code, on VASP's structures and spins, in units of e. They are usually much smaller than formal charges.", "by_the_cell's_charge": {"+1": {"guest": -0.77, "nearest_neighbours": [{"element": "Al", "count": 1, "mean_charge": 2.15, "in_the_perfect_crystal": 2.11}, {"element": "As", "count": 1, "mean_charge": -1.15, "in_the_perfect_crystal": -2.11}]}, "−1": {"guest": -1.05, "nearest_neighbours": [{"element": "Al", "count": 4, "mean_charge": 2.13, "in_the_perfect_crystal": 2.11}]}}}, "second_code": {"method": "Our DFT code repeated the stable states in r²SCAN as single points on VASP's structures and spins, with its own PAW files and its own energies of the elements. It then searched each for a lower electronic state, with the spin free and the atoms held. The structures, the band edges, any change in a larger supercell and any hydrogen-like estimate are taken from the first calculation, so those aren't checked.", "levels_above_valence_band": {"(+1/−1)": {"VASP_eV": 1.11, "dft_eV": 1.12, "difference_as_percent_of_the_gap": 0.2}}, "formation_energy_from_the_elements_in_mid_gap": {"VASP_eV": 1.44, "dft_eV": 1.42, "difference_as_percent": -1.0}, "search_by_charge": {"+1": "It found no state more than 0.05 eV lower.", "−1": "It found no state more than 0.05 eV lower."}}, "g0w0": {"method": "Our DFT code ran G₀W₀ from r²SCAN, without spin–orbit coupling, on the host's own cell, with a k-mesh of 4×4×4, and on the defect's closed shells, with the supercell's 54 sites and one k-point. A closed shell's quasiparticle gives the level with the atoms held, and our own code corrects that for the cell's size, taking its charge as a point. VASP's energy of the relaxation that follows is added where an electron leaves, and subtracted where one arrives. A level that takes several electrons at once is the mean of its steps. These levels weren't converged in the cell's size or checked against measurements, and a d or f level can depend strongly on the functional from which G₀W₀ starts.", "host's_gap_eV": 2.4, "levels": {"(+1/−1)": {"r²SCAN's_level_as_percent_of_HSE06's_gap": 53, "G₀W₀'s_level_above_its_valence_band_eV": 1.19, "as_percent_of_its_gap": 49, "steps": [{"from_charge": 1, "to_charge": 0, "G₀W₀'s_level_with_the_atoms_held_eV": 2.54, "r²SCAN's_relaxation_energy_eV": 0.37, "change_in_a_larger_supercell_eV": -0.02}, {"from_charge": -1, "to_charge": 0, "G₀W₀'s_level_with_the_atoms_held_eV": 0.32, "r²SCAN's_relaxation_energy_eV": 0.22, "change_in_a_larger_supercell_eV": -0.33}]}}}}, "HSE06": {"method": {"name": "HSE06 supercell at one k-point, with the atoms relaxed from where r²SCAN left them after a search in PBEsol, and corrected for its size, with r²SCAN's changes of energy in a larger supercell of 128 atoms", "program": "Our DFT code, after the semilocal runs in VASP 6.6.1, with our own scripts for the search, the relaxations and the size correction", "known_error": "As it's run here, against 9 measured levels of interstitials (all in Si or Ge), this method was 0.13 eV off on average, or 12% of the gap (28% at worst), where guessing mid-gap is 26% off. Any that it didn't find in the gap (2) count as at its edge. That missed our pass mark, since it lacked over a fifth of the levels. It gave no value for 1 more. The tests of the method as it's run here weren't blind: the calculation, and our rules for which values count, were refined after results on those cases had been seen, though nothing was fitted to them."}, "values": {"host_band_gap_eV": 2.09, "stable_charges": [1, -1], "transition_levels": [{"charges": "+1/-1", "above_valence_band_eV": 1.09, "below_conduction_band_eV": 1.0}]}}, "DD-RSH-CAM": {"method": {"name": "DD-RSH-CAM supercell at one k-point, with the atoms relaxed from where r²SCAN left them after a search in PBEsol, and corrected for its size, with r²SCAN's changes of energy in a larger supercell of 128 atoms", "program": "Our DFT code, after the semilocal runs in VASP 6.6.1, with our own scripts for the search, the relaxations and the size correction", "known_error": "As it's run here, against 9 measured levels of interstitials (all in Si or Ge), this method was 0.23 eV off on average, or 20% of the gap (54% at worst), and mostly too high, where guessing mid-gap is 26% off. Any that it didn't find in the gap (2) count as at its edge. That missed our pass mark, since it lacked over a fifth of the levels. It gave no value for 1 more. The tests of the method as it's run here weren't blind: the calculation, and our rules for which values count, were refined after results on those cases had been seen, though nothing was fitted to them."}, "values": {"host_band_gap_eV": 2.23, "stable_charges": [1, -1], "transition_levels": [{"charges": "+1/-1", "above_valence_band_eV": 1.18, "below_conduction_band_eV": 1.05}]}}}, "agreement": "The functionals r²SCAN, HSE06 and DD-RSH-CAM agree that this defect can turn positive (a donor level) or negative (an acceptor level), and that it is stable at a charge of +1 and −1. A level counts here however deep it is, and needn't dope the crystal. The one level that can be compared is (+1/−1): r²SCAN, HSE06 and DD-RSH-CAM put it 53%, 52% and 53% of the way up their gaps, and differ by 1% of the gap. These results aren't independent: the hybrids start from r²SCAN's structures and spins, or from each other's, and try no other charge, and r²SCAN takes HSE06's band edges.", "formation_energy_from_the_elements_in_mid_gap": {"about": "The guest comes from its element at 0 K, and any atom that it replaces returns to its own, so no compound limits their chemical potentials. The Fermi level is in the middle of HSE06's gap, and each method has its own lowest charge there. The elements have r²SCAN's structures and magnetic orders in each method, but for weak moments and moves worth under 0.05 eV, and any change that r²SCAN found in a larger supercell is added in each. Unless it's noted otherwise, the r²SCAN and rev-vdW-DF2 values are VASP's, shifted by our DFT code's difference from it on single points in r²SCAN. The HSE06 value comes from the same code and supercells as its levels, with no dispersion forces. The rev-vdW-DF2 value comes from single points in VASP on r²SCAN's structures and spins, at each charge within 0.5 eV of the lowest in r²SCAN. HSE06's and rev-vdW-DF2's formation energies haven't been checked against measurements.", "r²SCAN": {"program": "VASP, shifted towards our DFT code", "charge": 1, "energy_eV": 1.42}, "HSE06": {"program": "our DFT code", "charge": 1, "energy_eV": 1.53, "by_charge_with_fermi_level_at_valence_band_top_eV": {"+1": 0.49, "−1": 2.67}}, "rev-vdW-DF2": {"program": "VASP, shifted towards our DFT code", "charge": 1, "energy_eV": 1.1}, "agreement": {"on_the_sign": "they agree", "spread_eV": 0.43, "spread_as_percent_of_the_mean_size": 32}}, "explaining_quantities": {"about": "These are for the first supercell, and the charges that came out stable, except those whose energy is only an estimate. Each functional relaxes from the last one's structure, and stops once it's predicted to gain under 8 meV more (16 in r²SCAN, after its first step), so distances may be a few hundredths of an Å off its own minimum, or still the last one's. One k-point can split bonds that should be equal, by as much as 6% for a soft centre in a narrow gap, and so a splitting of that size doesn't show a real distortion. A guest's move off its site may be false too. Orbitals are Kohn–Sham ones at the supercell's one k-point, which misses the band edges, and count from that functional's own valence-band top with no correction for the cell's charge, so they aren't transition levels. The nearest atoms needn't all be bonded.", "host_band_edges_on_r²SCAN's_structure_with_the_mean_potentials_aligned": {"r²SCAN": {"valence_band_top_eV": 0.0, "conduction_band_bottom_eV": 1.81}, "HSE06": {"valence_band_top_eV": -0.24, "conduction_band_bottom_eV": 1.85}}, "host_static_permittivity_in_r²SCAN_principal_values": [10.2, 10.2, 10.2], "r²SCAN": {"moments_and_shares": "within VASP's atomic spheres", "by_charge": {"+1": {"nearest_atoms_Å": {"Al": [2.17, 3.01], "As": [2.4, 2.89]}, "largest_move_of_a_host_atom_Å": 0.94, "the_cell's_moment_μB": 0, "highest_filled_orbital": {"eV": -0.19, "percent_on_the_guest": 1}, "lowest_empty_orbital": {"eV": 2.22, "percent_on_the_guest": 5}}, "-1": {"no_atom_moved_in_this_functional": true, "nearest_atoms_Å": {"Al": [2.41, 2.41, 2.43, 2.43], "As": [2.96, 2.96, 2.97, 2.97, 2.98, 2.99]}, "largest_move_of_a_host_atom_Å": 0.14, "the_cell's_moment_μB": 0, "highest_filled_orbital": {"eV": 0.08, "percent_on_the_guest": 10}, "lowest_empty_orbital": {"eV": 2.39, "percent_on_the_guest": 0}}}}, "HSE06": {"moments_and_shares": "Hirshfeld's and Voronoi's, in our DFT code", "by_charge": {"+1": {"nearest_atoms_Å": {"Al": [2.17, 3.01], "As": [2.38, 2.9]}, "largest_move_of_a_host_atom_Å": 0.93, "the_cell's_moment_μB": 0, "highest_filled_orbital": {"eV": -0.25, "percent_on_the_guest": 0}, "lowest_empty_orbital": {"eV": 2.56, "percent_on_the_guest": 1}}, "-1": {"no_atom_moved_in_this_functional": true, "nearest_atoms_Å": {"Al": [2.41, 2.41, 2.43, 2.43], "As": [2.96, 2.96, 2.97, 2.97, 2.98, 2.99]}, "largest_move_of_a_host_atom_Å": 0.14, "the_cell's_moment_μB": 0, "highest_filled_orbital": {"eV": 0.01, "percent_on_the_guest": 6}, "lowest_empty_orbital": {"eV": 2.7, "percent_on_the_guest": 0}}}}, "DD-RSH-CAM": {"moments_and_shares": "Hirshfeld's and Voronoi's, in our DFT code", "by_charge": {"+1": {"nearest_atoms_Å": {"Al": [2.17, 3.01], "As": [2.38, 2.9]}, "largest_move_of_a_host_atom_Å": 0.92, "the_cell's_moment_μB": 0, "highest_filled_orbital": {"eV": -0.25, "percent_on_the_guest": 0}, "lowest_empty_orbital": {"eV": 2.71, "percent_on_the_guest": 1}}, "-1": {"no_atom_moved_in_this_functional": true, "nearest_atoms_Å": {"Al": [2.41, 2.41, 2.43, 2.43], "As": [2.96, 2.96, 2.97, 2.97, 2.98, 2.99]}, "largest_move_of_a_host_atom_Å": 0.14, "the_cell's_moment_μB": 0, "highest_filled_orbital": {"eV": 0.01, "percent_on_the_guest": 5}, "lowest_empty_orbital": {"eV": 2.84, "percent_on_the_guest": 0}}}}}, "structure": {"host": {"relaxed_in": "r²SCAN", "relaxed_by": "our DFT code", "cell": {"a": 5.679}, "sites": [["Al", "4a", 0, 0, 0], ["As", "4c", 0.25, 0.25, 0.25]], "starting_structure": "a measured one from the Crystallography Open Database"}, "defect_in_r²SCAN": {"supercell_vectors_Å": [[-8.518, 0.0, 8.518], [0.0, 8.518, 8.518], [-8.518, 8.518, 0.0]], "the_16_nearest_atoms_from_the_guest_by_charge_Å": {"+1": [["Al", -0.78, 1.87, 0.77], ["As", 1.69, -0.15, -1.7], ["As", -2.05, 0.15, 2.03], ["Al", 2.67, -1.37, 0.27], ["Al", -0.28, -1.36, -2.68], ["As", 1.08, -2.62, 1.7], ["As", -1.72, -2.61, -1.09], ["Al", -0.37, -1.26, 3.2], ["Al", -3.22, -1.26, 0.36], ["As", 1.07, 2.99, 1.79], ["As", -1.81, 2.99, -1.09], ["Al", 2.55, 1.89, -2.57], ["Al", -0.34, -4.09, 0.32], ["As", 3.92, 0.15, 1.73], ["Al", 2.47, 1.52, 3.18], ["As", -1.74, 0.15, -3.93]], "-1": [["Al", -1.39, 1.4, -1.38], ["Al", 1.38, 1.41, 1.39], ["Al", 1.4, -1.4, -1.41], ["Al", -1.41, -1.39, 1.41], ["As", -0.01, -2.96, 0.0], ["As", 2.96, 0.02, -0.01], ["As", 0.0, 0.01, -2.97], ["As", -0.02, 0.02, 2.97], ["As", -2.98, 0.01, 0.01], ["As", -0.01, 2.99, 0.0], ["Al", 1.42, -4.28, 1.43], ["Al", 4.28, -1.41, 1.42], ["Al", -1.43, -4.28, -1.42], ["Al", 1.41, -1.41, 4.29], ["Al", -1.43, -1.41, -4.29], ["Al", -4.3, -1.42, -1.42]]}}}, "notes": {"on all the methods": ["Charges from +1 to −1 were calculated, in a supercell of 54 atoms whose images lie 12.0 Å apart. There, at one mean-value k-point, away from Γ, VASP relaxed 41 defect structures with PBEsol, and then, with r²SCAN, the best at each charge that the defect held. A relaxation stops, often at its first step in the second functional, once it is predicted to gain under 4 meV more in the first or 8 meV in the second (16 after its first step), and that gain is counted. One that runs out of steps may have up to 50 meV left. The size correction (after Kumagai and Oba) uses a static permittivity of 10.3. Of the structures in PBEsol, 24 began from random places, at charges of +1 and −1. Where PBEsol left other forms near the best there, the lowest few were relaxed in r²SCAN too. Last, four in PBEsol began from the best structure of a nearby charge. That stage found no clearly lower state that is counted. Since the first supercell's size can decide between close structures, one more of them, at a charge of +1, was relaxed in r²SCAN in a larger one too. No clearly lower state came of that.", "Only its likeliest places and some random ones were calculated, so a lower one may have been missed.", "A guest that takes a host atom's site, and leaves that atom between the others, can count as this defect too, but the search often misses such forms. The values aren't compared with those of the two as separate defects, which may cost less.", "Only the nearest neighbours are listed, so longer bonds may be left out.", "Every value leaves out spin–orbit coupling, which in r²SCAN narrows the host's gap by 0.09 eV (5%).", "The host was relaxed with its symmetry kept. On a coarser k-mesh that both codes took, VASP's gap with the supercell's PAW files differs from our DFT code's in HSE06 by +0.011 eV (+0.5%), and in DD-RSH-CAM by +0.055 eV (+2.5%). The conduction-band bottom is set by our DFT code's gap, so depths below it from VASP's cells would change by as much against VASP's own.", "DD-RSH-CAM's share of exact exchange comes from the electronic permittivity in r²SCAN, and wasn't made self-consistent. Fitted to the screening in the random-phase approximation on r²SCAN's bands, its inverse range is 1.19 Å⁻¹.", "The search can still miss a lower structure. In 91 settled defects of a random sample, twelve further random starting structures at each charge that they held lowered the least energy at some Fermi level by over 0.1 eV in 11, in r²SCAN's first supercell. The median of those falls was 0.4 eV (17% of the gap), and the largest 1.9 eV. Counting unstable charges too, 27 of 424 states fell by over 0.1 eV. This record's values include no such further random structures.", "To scale any error here, 0.1 eV is 4.8% of this crystal's gap in HSE06. The tests and other runs of ours that the methods' notes cite mostly used earlier builds of the programs."], "on r²SCAN": ["Aligned by the mean electrostatic potential, HSE06's valence-band top lies 0.24 eV below r²SCAN's, and its conduction-band bottom 0.05 eV above r²SCAN's, whose gap is 1.81 eV with the supercell's settings. Unless it is said below, a deep level stays put while those edges move, so its depth changes by that edge's shift.", "With r²SCAN, VASP also relaxed the states that are stable or nearly so in a larger supercell, of 128 atoms whose images lie 16.1 Å apart, and corrected them likewise. That changed their energies by +0.25 eV at +1, +0.24 eV at 0 and −0.09 eV at −1. The results include those changes, while the structures are the first cell's. Any other charge takes the change of the nearest one that was repeated. Counting from the valence-band top, the first cell alone gave (+1/−1) at 1.28 eV. A still larger cell might move (+1/−1) and the formation energy by up to as much again, either way.", "The level (+1/−1) takes more than one electron at once (negative U), and there the charge 0 lies 0.82 eV higher.", "At a charge of −1, it has 4 Al at 2.42 Å. At a charge of +1, it has 1 Al at 2.17 Å and 1 As at 2.40 Å, and one As atom has moved 0.9 Å away from it.", "From its element at 0 K, whatever else that would form, it costs 1.96 eV less.", "Cl₂ is taken as no richer than at 1000 K and 1 bar, and all else is at 0 K.", "The chemical potentials rest on energies at 0 K in r²SCAN, by our DFT code, of the elements, the host and any competing phases, each relaxed within its symmetry and searched for lower magnetic states in small cells. Those phases were picked from lists of known and predicted crystals by earlier calculations and learned potentials' estimates, so one may have been missed. Unmeasured cells that seem to be only the host with a little of the guest weren't counted."], "on HSE06": ["Our DFT code then relaxed the perfect cell and three of the defect's structures in HSE06, on the same lattice. The perfect cell's atoms hardly moved. The valence-band top is the perfect cell's highest level, moved by HSE06's step from its k-point to the true top, and the gap of 2.1 eV is HSE06's by our DFT code.", "At each structure's end our DFT code searched for a lower electronic state, with the net spin free. The atoms were held in that search, so it can miss a state that is lower only once they have moved. For the states that count it found none more than 0.03 eV lower.", "With r²SCAN, VASP also relaxed the states that are stable or nearly so in a larger supercell, of 128 atoms whose images lie 16.1 Å apart, and corrected them likewise. That changed their energies by +0.25 eV at +1, +0.24 eV at 0 and −0.09 eV at −1. HSE06 wasn't run in that cell, and its energies at those charges are given the same changes. A still larger cell might move a level by up to as much again, either way. Any other charge takes the change of the nearest one that was repeated.", "As the Fermi level rises through the gap, the defect's charge goes from +1 to −1. (+1/−1) lies 1.09 eV above the valence-band top and 1.00 eV below the conduction-band bottom. It takes more than one electron at once (negative U), and there the charge 0 lies 0.89 eV higher.", "Counting from the valence-band top, the study from r²SCAN's energies, in the same gap, has (+1/−1) at 1.11 eV.", "At a charge of −1, it has 4 Al at 2.42 Å. At a charge of +1, it has 1 Al at 2.17 Å and 1 As at 2.38 Å, and one As atom has moved 0.9 Å away from it.", "The defect's own relaxation in HSE06 gained 0.01 eV at +1, 0.01 eV at 0 and 0.00 eV at −1."], "on DD-RSH-CAM": ["Our DFT code then relaxed the perfect cell and three of the defect's structures in DD-RSH-CAM, on the same lattice. The perfect cell's atoms hardly moved. The valence-band top is the perfect cell's highest level, moved by DD-RSH-CAM's step from its k-point to the true top, and the gap of 2.2 eV is DD-RSH-CAM's by our DFT code. DD-RSH-CAM's share of exact exchange falls from 100% at short range to 12% at long range, which is the inverse of the crystal's electronic permittivity, and is half way between at 0.4 Å.", "At each structure's end our DFT code searched for a lower electronic state, with the net spin free. The atoms were held in that search, so it can miss a state that is lower only once they have moved. For the states that count it found none more than 0.03 eV lower.", "With r²SCAN, VASP also relaxed the states that are stable or nearly so in a larger supercell, of 128 atoms whose images lie 16.1 Å apart, and corrected them likewise. That changed their energies by +0.25 eV at +1, +0.24 eV at 0 and −0.09 eV at −1. DD-RSH-CAM wasn't run in that cell, and its energies at those charges are given the same changes. A still larger cell might move a level by up to as much again, either way. Any other charge takes the change of the nearest one that was repeated.", "As the Fermi level rises through the gap, the defect's charge goes from +1 to −1. (+1/−1) lies 1.18 eV above the valence-band top and 1.05 eV below the conduction-band bottom. It takes more than one electron at once (negative U), and there the charge 0 lies 0.88 eV higher.", "Counting from the valence-band top, the study from r²SCAN's energies, in HSE06's gap of 2.1 eV, has (+1/−1) at 1.11 eV. That puts (+1/−1) 0.98 eV below HSE06's conduction-band bottom.", "At a charge of −1, it has 4 Al at 2.42 Å. At a charge of +1, it has 1 Al at 2.17 Å and 1 As at 2.38 Å, and one As atom has moved 0.9 Å away from it.", "The defect's own relaxation in DD-RSH-CAM gained 0.01 eV at +1, 0.02 eV at 0 and 0.00 eV at −1."]}, "run_times": ["HSE06 single point, with a search for lower states, in our DFT code (54 atoms): 189 s on 8 vCPUs (AMD EPYC).", "HSE06 relaxation, with a search for lower states, in our DFT code, 4 runs (54 to 55 atoms): 86 to 498 s each on 8 vCPUs (AMD EPYC, Intel Xeon).", "HSE06 band edges of the host in our DFT code (2 atoms): 9 s on 16 vCPUs (Intel Xeon).", "DD-RSH-CAM single point, with a search for lower states, in our DFT code (54 atoms): 197 s on 8 vCPUs (AMD EPYC).", "DD-RSH-CAM relaxation, with a search for lower states, in our DFT code, 4 runs (54 to 55 atoms): 96 to 863 s each on 8 vCPUs (AMD EPYC, Intel Xeon).", "DD-RSH-CAM band edges of the host in our DFT code (2 atoms): 14 s on 16 vCPUs (Intel Xeon).", "HSE06 single point of a reference in our DFT code (2 atoms): 5 s on 8 vCPUs (AMD EPYC).", "r²SCAN single point, with a search for lower states, in our DFT code, 3 runs (54 to 55 atoms): 30 to 36 s each on 8 vCPUs (AMD EPYC).", "r²SCAN single point of a reference in our DFT code (2 atoms): 3 s on 8 vCPUs (AMD EPYC).", "G₀W₀ of the host in our DFT code (2 atoms): 13 s on 16 vCPUs (Intel Xeon).", "G₀W₀ of a doped supercell in our DFT code, 2 runs (55 atoms): 46 to 69 s each on 16 vCPUs (Intel Xeon)."]}